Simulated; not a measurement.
{"formula": "VPt8", "space_group": "I4/mmm", "property": "phonon spectrum", "method": {"name": "harmonic phonons by finite displacements in r²SCAN", "program": "The DFT code for the forces and phonopy 4.13 for the interpolation, with our own scripts for the force constants and sums", "known_error": "In our tests on crystals that r²SCAN makes magnetic metals, the highest optical frequency at Γ, without any longitudinal shift, was typically 4% from the measured one and at worst 19% (12 crystals), but it gave a stable ferromagnet (hcp Co) a large imaginary mode in two programs."}, "notes": ["The force constants are from frozen waves at 4 distinct wavevectors, on a superlattice that is at least 7 Å across.", "The electrons are smeared by 0.15 eV, which weakens any anomaly that comes from the Fermi surface.", "On a superlattice under 10 Å across the displacements may be off by 5% or more, since it has few of the long waves on which they rest.", "The sums over the modes are given whether or not the crystal survives to each temperature, and leave out anharmonicity, thermal expansion, the electrons' part and the spins' part.", "The k-points can move a metal's low modes far: in our tests a denser mesh raised one by half in one metal, and made a large imaginary one real in another.", "The spectrum is that of this magnetic state, and weak moments that the real metal lacks could hide an instability.", "An instability that the Fermi surface causes between the calculated wavevectors could be missed, as could a weak one to a uniform strain.", "The Debye temperature is that of a Debye spectrum with the same mean frequency, and can lie far from the usual one, which rests on the sound waves.", "The dispersion's lines are in the reciprocal axes of the conventional cell, and run from Γ up to the wave that doubles the primitive cell. A point with * is interpolated, which is least sure for the lowest branches, and can make a real mode imaginary. On a superlattice under 10 Å across, a low mode with * can be off by half or more, as one was in our test of HfVGe.", "Wavevectors q are in the reciprocal axes of the conventional cell. After ≡ comes the shortest equivalent one.", "The values leave out spin–orbit coupling."], "caution": "The crystal's structure or ground state is in some doubt; see the notes after the results.", "structure": {"cell": {"a": 8.335, "c": 3.881}, "sites": [["V", "2a", 0, 0, 0], ["Pt", "8h", 0.3393, 0.3393, 0], ["Pt", "8i", 0.3283, 0, 0]], "relaxed_in": "r²SCAN", "starting_structure": "a calculated one from the Materials Project"}, "values": {"has_imaginary_modes": false, "highest_frequency_cm-1": 215, "optical_frequencies_at_gamma_cm-1": [87, 90, 99, 99, 103, 104, 107, 107, 129, 136, 136, 144, 149, 155, 157, 157, 160, 161, 162, 166, 166, 182, 189, 189], "frequencies_at_zone_boundary_cm-1": {"q = (1/2, 1/2, 0)": [49, 53, 57, 64, 85, 91, 94, 104, 104, 108, 116, 116, 120, 126, 128, 137, 151, 154, 158, 163, 164, 170, 178, 189, 191, 192, 202], "q = (0, 0, 1) ≡ (1, 0, 0)": [60, 66, 66, 66, 79, 79, 83, 95, 106, 106, 122, 122, 123, 126, 126, 134, 143, 154, 154, 171, 173, 173, 181, 187, 187, 190, 192], "q = (1/2, 0, 1/2)": [66, 66, 80, 83, 83, 85, 88, 97, 101, 102, 110, 111, 121, 123, 137, 137, 145, 149, 154, 162, 169, 173, 181, 183, 183, 199, 215]}, "dispersion_cm-1": {"(ζ, 0, 0)": {"ζ = 0": [0, 0, 0, 87, 90, 99, 99, 103, 104, 107, 107, 129, 136, 136, 144, 149, 155, 157, 157, 160, 161, 162, 166, 166, 182, 189, 189], "ζ = 1/2*": [32, 42, 72, 74, 85, 87, 89, 94, 106, 108, 117, 118, 124, 129, 135, 144, 151, 153, 153, 156, 170, 173, 178, 181, 188, 189, 198], "ζ = 1": [60, 66, 66, 66, 79, 79, 83, 95, 106, 106, 122, 122, 123, 126, 126, 134, 143, 154, 154, 171, 173, 173, 181, 187, 187, 190, 192]}, "(ζ, ζ, 0)": {"ζ = 0": [0, 0, 0, 87, 90, 99, 99, 103, 104, 107, 107, 129, 136, 136, 144, 149, 155, 157, 157, 160, 161, 162, 166, 166, 182, 189, 189], "ζ = 1/4*": [27, 30, 52, 76, 84, 89, 99, 103, 107, 107, 111, 120, 127, 140, 140, 140, 147, 151, 159, 162, 165, 166, 173, 182, 184, 191, 195], "ζ = 1/2": [49, 53, 57, 64, 85, 91, 94, 104, 104, 108, 116, 116, 120, 126, 128, 137, 151, 154, 158, 163, 164, 170, 178, 189, 191, 192, 202]}, "(0, 0, ζ)": {"ζ = 0": [0, 0, 0, 87, 90, 99, 99, 103, 104, 107, 107, 129, 136, 136, 144, 149, 155, 157, 157, 160, 161, 162, 166, 166, 182, 189, 189], "ζ = 1/2*": [72, 72, 79, 84, 85, 86, 86, 100, 100, 100, 104, 118, 123, 123, 131, 139, 152, 152, 153, 158, 161, 175, 175, 182, 182, 196, 214], "ζ = 1": [60, 66, 66, 66, 79, 79, 83, 95, 106, 106, 122, 122, 123, 126, 126, 134, 143, 154, 154, 171, 173, 173, 181, 187, 187, 190, 192]}}, "density_of_states": {"bin_width_cm-1": 20, "percent_of_modes": [0, 1, 4, 10, 14, 16, 12, 15, 11, 16, 2]}, "mean_frequency_cm-1": 129, "mean_frequency_by_element_cm-1": {"V": 180, "Pt": 122}, "debye_temperature_of_the_mean_frequency_K": 247, "widest_gap_cm-1": 0, "zero_point_energy_meV_per_atom": 23.9, "vibrational_free_energy_meV_per_atom": {"50 K": 23, "100 K": 18, "200 K": -5, "298 K": -41, "600 K": -192, "1000 K": -453}, "vibrational_entropy_J_per_K_mol_atoms": {"50 K": 4.8, "100 K": 14.8, "200 K": 29.5, "298 K": 39.0, "600 K": 56.1, "1000 K": 68.8}, "isochoric_heat_capacity_J_per_K_mol_atoms": {"50 K": 9.8, "100 K": 18.7, "200 K": 23.1, "298 K": 24.1, "600 K": 24.7, "1000 K": 24.9}, "isochoric_specific_heat_at_298_K_J_per_g_K": 0.134, "mean_on_site_force_constant_N_per_m": {"V": 99, "Pt": 192}, "rms_displacement_along_one_axis_at_298_K_Å": {"V": 0.075, "Pt": 0.066}, "rms_displacement_along_one_axis_at_0_K_Å": {"V": 0.044, "Pt": 0.029}, "rms_displacement_by_axis_at_298_K_Å": {"V": {"c": 0.072, "perpendicular to c": 0.076}, "Pt": {"c": 0.067, "perpendicular to c": 0.066}}}, "ground_state": {"method": "r²SCAN", "program": "dft", "energy_above_hull_meV_per_atom": 0, "magnetic_order": "ferromagnetic", "kind_of_order_is_decided_in_this_method": false}, "notes_on_the_results": {"notes": ["The zone's boundary is listed only where a wave doubles the cell. The softest mode there has 97% of its kinetic energy on Pt, and moves the atoms mostly perpendicular to c. Pt moves furthest.", "The spectrum has no gap wider than 6 cm⁻¹.", "The forces are those of its calculated ferromagnetic order at 0 K.", "The remaining notes are on the crystal's structure and ground state.", "The magnetic order is undecided, since the lowest states are too close to rank with confidence. DFT often gives a metal weak moments that the real one lacks, so this one's may not be real."]}, "run_times": {"this_property": ["r²SCAN single point, 24 runs (spin-polarised): from 54 s (9 atoms, 504 k-points) to 6.8 min (18 atoms, 252 k-points) on 16 vCPUs (AMD EPYC), summing to 89 min.", "phonopy, phonon spectrum and thermal properties from given force constants (9 atoms): 2 s on 4 vCPUs (AMD EPYC).", "phonopy, phonon density of states from given force constants (9 atoms): 1 s on 4 vCPUs (AMD EPYC).", "phonopy, phonon dispersion from given force constants (9 atoms): 2 s on 4 vCPUs (AMD EPYC).", "Together these used 24 vCPU-hours."]}}